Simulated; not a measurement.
{"formula": "CuTe", "space_group": "Pmmn", "property": "phonon-limited electrical resistivity", "method": {"name": "An attempt at harmonic phonons and their coupling to the electrons by linear response in r²SCAN, without spin–orbit coupling", "program": "dft", "known_error": "In our tests, several metals that have been made had an imaginary phonon in PBEsol, and of the 48 that didn't, three had one in r²SCAN."}, "notes": ["The second relaxation and the linear response have no dispersion forces."], "structure": {"origin_choice": 2, "cell": {"a": 3.239, "b": 3.97, "c": 7.064}, "sites": [["Cu", "2a", 0.25, 0.25, 0.0349], ["Te", "2b", 0.25, 0.75, 0.2694]], "relaxed_in": "r²SCAN+rVV10", "starting_structure": "a measured one from the Crystallography Open Database"}, "values": {"resistivity_300K_microohm_cm": null}, "ground_state": {"method": "r²SCAN+rVV10", "program": "dft", "energy_above_hull_meV_per_atom": 0, "magnetic_order": "none"}, "notes_on_the_results": {"notes": ["No value is given. In r²SCAN it has an imaginary harmonic phonon, of 2.3i meV at q = (0.25, 0.17, 0.25) in the reciprocal axes of the cell that is given. The crystal may distort, or be held by its atoms' own motion, or the functional may be wrong. A mode this small can also come from too few k-points. In that phonon, Cu has 57% of the atoms' mean square displacement and Te 43%. That displacement is 68% along a, 17% along b and 16% along c. Of the mean square motion between Cu and its nearest neighbours (Te and Cu), 4% is along the bonds and the rest across them. There were 2 runs, in which the phonons' mesh, the k-points and the Fermi surface's mesh stood for supercells of the following widths. At 12, 36 and 95 Å, a calculated phonon was imaginary, at 0.5i meV. At 13, 40 and 106 Å, a calculated phonon was imaginary, at 2.3i meV. For the linear response, the crystal was first relaxed again in r²SCAN, where its volume is 6.0% larger and its cell's proportions change by 4%."]}, "run_times": {"this_property": ["r²SCAN single point (4 atoms, 108 k-points): 6 s on 4 vCPUs (AMD EPYC).", "r²SCAN relaxation (4 atoms, 432 k-points, 7 steps): 18 s on 4 vCPUs (AMD EPYC).", "r²SCAN relaxation (4 atoms, 2,160 k-points, 5 steps): 15 s on 16 vCPUs (AMD EPYC).", "r²SCAN DFPT electron–phonon coupling with its ground state, Boltzmann resistivity and Eliashberg equations, completed despite an imaginary phonon, 2 runs (4 atoms): 13 min (486 k-points, 18-point q-mesh, 9,216-point fine k- and q-mesh) and 49 min (648 k-points, 24-point q-mesh, 12,288-point fine k- and q-mesh) on 60 vCPUs (Intel Xeon).", "Together these used 62 vCPU-hours."]}}